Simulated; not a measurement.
{"formula": "CsYbBr3", "space_group": "Pm-3m", "property": "band gap", "method": {"name": "HSE06, without phonons or spin–orbit coupling, but for the values that name the coupling", "program": "dft", "known_error": "In our tests on two compounds of divalent ytterbium, HSE06's gap without spin–orbit coupling was 0.3 and 0.85 eV narrower than the measured one."}, "notes": ["The change that spin–orbit coupling makes to the gap is from HSE06 made self-consistent with it.", "HSE06 puts ytterbium's filled 4f levels too high, so a gap that starts from them is too narrow, and far too narrow with the coupling.", "The remaining notes are on the crystal's structure and ground state.", "r²SCAN binds trivalent Yb too weakly, by about 0.6 eV for each Yb atom beyond its usual error, and divalent YbCl₂ by 0.4, in our tests against measurement.", "r²SCAN puts ytterbium's filled 4f states too high, so the real gap may be much wider than r²SCAN's."], "structure": {"cell": {"a": 5.651}, "sites": [["Cs", "1a", 0, 0, 0], ["Yb", "1b", 0.5, 0.5, 0.5], ["Br", "3c", 0, 0.5, 0.5]], "relaxed_in": "r²SCAN+rVV10", "starting_structure": "a calculated one from the Materials Project"}, "values": {"band_gap_eV": 2.99, "gap_type": "direct", "valence_top_at": "Γ", "conduction_bottom_at": "Γ", "least_direct_gap_eV": 2.99, "band_gap_with_spin_orbit_eV": 2.36, "least_direct_gap_with_spin_orbit_eV": 2.36}, "ground_state": {"method": "r²SCAN+rVV10", "program": "dft", "energy_above_hull_meV_per_atom": 0, "band_gap_eV": 0.88, "band_gap_with_spin_orbit_eV": 0.35, "magnetic_order": "none"}, "run_times": {"this_property": ["HSE06 single point with band energies (5 atoms, 5×5×5 k-mesh, bands at 3 k-points): 38 s on 16 vCPUs (AMD EPYC).", "HSE06 single point (5 atoms, 3×3×3 k-mesh): 8 s on 16 vCPUs (AMD EPYC).", "HSE06+SOC single point (5 atoms, 3×3×3 k-mesh): 31 s on 16 vCPUs (AMD EPYC).", "Together these used 21 vCPU-minutes."]}}